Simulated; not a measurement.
{"formula": "NbSe2", "space_group": "P6_3/mmc", "property": "phonon-limited electrical resistivity", "method": {"name": "An attempt at harmonic phonons and their coupling to each spin's electrons by linear response in PBEsol, without spin–orbit coupling", "program": "dft", "known_error": "It leaves out magnons and disorder of the spins, and in our tests it gave 0.24 to 0.79 times the measured resistivities of seven magnets that are ordered at 300 K, and Fe's current a polarisation of 21%, against 77% measured in a film (arXiv:2412.20531)."}, "notes": ["It's in PBEsol since the DFT code's linear response in r²SCAN doesn't take magnets.", "The remaining notes are on the crystal's structure and ground state.", "r²SCAN+rVV10 can give a metal moments that are too large, or that the real one lacks, and can choose the wrong order."], "caution": "The crystal's structure or ground state is in some doubt; see the notes after the results.", "structure": {"cell": {"a": 3.472, "c": 12.994}, "sites": [["Nb", "2c", "1/3", "2/3", 0.25], ["Se", "4f", "1/3", "2/3", 0.6216]], "relaxed_in": "r²SCAN+rVV10", "starting_structure": "a calculated one from the Materials Project"}, "values": {"resistivity_300K_microohm_cm": null}, "ground_state": {"method": "r²SCAN+rVV10", "program": "dft", "energy_above_hull_meV_per_atom": 0, "magnetic_order": "ferromagnetic", "kind_of_order_is_decided_in_this_method": false}, "notes_on_the_results": {"notes": ["No value is given. PBEsol loses its moments, so the response would be of another state than the ground state's. Either state may be the real one.", "The remaining notes are on the crystal's structure and ground state.", "The magnetic order is undecided, since the lowest states are too close to rank with confidence."]}, "run_times": {"this_property": ["PBEsol single point (6 atoms, 98 k-points, spin-polarised): 7 s on 4 vCPUs (AMD EPYC).", "PBEsol relaxation (6 atoms, 363 k-points, spin-polarised, 8 steps): 23 s on 4 vCPUs (AMD EPYC).", "PBEsol relaxation (6 atoms, 900 k-points, spin-polarised, 5 steps): 14 s on 16 vCPUs (AMD EPYC).", "Together these used 5.7 vCPU-minutes."]}}